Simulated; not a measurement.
{"formula": "Co4(C2O4)(PO4)2·2H2O", "space_group": "P2_1/c", "property": "relaxed structure and formation energy", "method": {"name": "r²SCAN+U+rVV10 (U = 2.3 eV on Co)", "program": "dft", "known_error": "On molecular and organic crystals with hydrogen in our tests, none with a Hubbard U, it put 14 formation energies 0.1 eV per atom below their measured enthalpies, and made volumes 5% too small, on average. Its competing phases and elements may have used any of our builds. Put on one zero, their energies agreed within 0.13 meV per atom in nine of ten, but about one magnetic run in fifty ended in another state."}, "notes": ["The hull is built from a list of measured and predicted phases of these elements, in the same method. Most of those were relaxed by a learned potential and then loosely by DFT, which in a few left the potential's cell as it was.", "The energies of the metals with a U, and of O₂, F₂ and Cl₂, each have a shift that is fitted to measured formation enthalpies.", "A label such as Co1 counts that element's sites, in the structure's order.", "Our list of phases has no other structure of this formula, so none was compared.", "In our tests on oxides, the gap in r²SCAN with a U missed measured ones by 0.5 eV on average, and was about as often too wide as too narrow.", "r²SCAN+U+rVV10 can choose the wrong magnetic order, or give one to a crystal that really has none."], "caution": "Some of these results are doubtful; see the notes after them.", "values": {"formation_energy_eV_per_atom": -1.611, "energy_above_hull_meV_per_atom": 36, "band_gap_eV": 3.19, "gap_is_direct": true, "least_direct_gap_eV": 3.19, "density_g_per_cm3": 3.57, "volume_Å3_per_atom": 9.85, "magnetic_order": "antiferromagnetic", "kind_of_order_is_decided_in_this_method": true, "net_moment_μB_per_formula_unit": 0.0, "dimensions_of_bonding": 3, "is_polar": false, "nearest_neighbours_Å": {"H–O": 0.98, "C–O": 1.25, "P–O": 1.53, "Co–O": 2.01}, "neighbours": {"Co1": "6 O at 2.02 to 2.39 Å [CoO₆ octahedron, uneven bonds, angles 67 to 104°]", "Co2": "6 O at 2.01 to 2.24 Å [CoO₆ octahedron, uneven bonds, angles 68 to 109°]", "H1 and H2": "1 O at 0.98 to 0.99 Å, facing 1 O at 1.69 to 1.72 Å (O–H···O 153 to 164°)", "C": "2 O at 1.25 and 1.27 Å (126° apart) and 1 C at 1.53 Å", "P": "4 O (2 at 1.53, 1 at 1.54 and 1 at 1.57 Å)", "O1": "1 P at 1.53 Å and 1 Co at 2.05 Å (P–O–Co 100°)", "O2": "1 P at 1.57 Å and 3 Co (1 at 2.02, 1 at 2.24 and 1 at 2.39 Å)", "O3 and O6": "1 P at 1.53 to 1.54 Å and 2 Co at 2.01 to 2.12 Å", "O4": "2 H at 0.98 and 0.99 Å (108° apart) and 1 Co at 2.02 Å", "O5": "1 C at 1.27 Å and 2 Co at 2.12 and 2.26 Å", "O7": "1 C at 1.25 Å and 1 Co at 2.10 Å (C–O–Co 114°)"}, "shortest_distances_of_other_pairs_Å": {"Co–Co": 3.34}, "lowest_mixture_of_other_formulas": [{"formula": "Co5(HPO4)2(PO4)2·4H2O", "space_group": "C2/c", "share_of_atoms": 0.375, "formation_energy_eV_per_atom": -1.704, "structure_is_from": "the Materials Project"}, {"formula": "CoCO3", "space_group": "R-3c", "share_of_atoms": 0.288, "formation_energy_eV_per_atom": -1.506, "structure_is_from": "the Materials Project"}, {"formula": "Co7(HPO4)4(PO4)2", "space_group": "P-1", "share_of_atoms": 0.197, "formation_energy_eV_per_atom": -1.942, "structure_is_from": "the Materials Project"}, {"formula": "Co3(PO4)2·4H2O", "space_group": "P2_1/c", "share_of_atoms": 0.12, "formation_energy_eV_per_atom": -1.589, "structure_is_by_analogy": true}, {"formula": "C", "share_of_atoms": 0.019}], "energy_above_that_mixture_meV_per_atom": 36}, "measured": ["The calculation began from the structure of COD 2217492 (Wu and Zhai, Acta Crystallographica E, 2008, doi:10.1107/S1600536808002912).", "Measured: volume 10.10 Å³/atom (293 K, diffraction)."], "structure": {"cell": {"a": 7.822, "b": 4.757, "c": 15.298, "beta": 115.88}, "sites": [["Co", "4e", 0.0678, 0.0322, 0.3603], ["Co", "4e", 0.3877, 0.5299, 0.3026], ["H", "4e", 0.1341, 0.7362, 0.5161], ["H", "4e", 0.2901, 0.5268, 0.035], ["C", "4e", 0.432, 0.1236, 0.9926], ["P", "4e", 0.188, 0.5275, 0.6867], ["O", "4e", 0.0357, 0.6387, 0.5905], ["O", "4e", 0.1444, 0.6732, 0.767], ["O", "4e", 0.1847, 0.2056, 0.6919], ["O", "4e", 0.2109, 0.6682, 0.9879], ["O", "4e", 0.3314, 0.1994, 0.9058], ["O", "4e", 0.3879, 0.6406, 0.7092], ["O", "4e", 0.4325, 0.2322, 0.0671]], "relaxed_in": "r²SCAN+U+rVV10 (U = 2.3 eV on Co)", "before_relaxation": {"source": "a measured one from the Crystallography Open Database", "space_group": "P2_1/c", "cell": {"a": 7.854, "b": 4.783, "c": 15.377, "beta": 114.6}, "sites": [["Co", "4e", 0.0706, 0.0255, 0.3661], ["Co", "4e", 0.3971, 0.53, 0.3056], ["H", "4e", 0.221, 0.67, 0.488], ["H", "4e", 0.304, 0.584, 0.022], ["C", "4e", 0.4337, 0.1255, 0.9925], ["P", "4e", 0.1929, 0.5223, 0.6963], ["O", "4e", 0.0392, 0.6346, 0.6038], ["O", "4e", 0.1615, 0.6571, 0.7802], ["O", "4e", 0.1901, 0.2003, 0.6975], ["O", "4e", 0.1998, 0.6605, 0.9932], ["O", "4e", 0.3385, 0.2013, 0.9079], ["O", "4e", 0.3874, 0.6379, 0.7118], ["O", "4e", 0.4287, 0.2274, 0.066]]}}, "notes_on_the_results": {"notes": ["DFT reaches this structure both by itself and after a learned potential has taken the relaxation's first steps. No distortion of lower symmetry was looked for, except any that an order of spins or orbitals brings, so the crystal may be unstable against one.", "Through its 6 O, each Co shares edges with 1 Co and 1 P, and corners with 4 Co (Co–O–Co 121 to 128°) and 2 P. Through its 4 O, P shares edges with 2 Co, and corners with 4 Co. That count leaves out C.", "The formation energy is relative to Co's fitted energy, H₂ molecules, graphite, black P (measured enthalpies usually start from red P or else from white P, which lies higher) and O₂'s fitted energy.", "The relaxed crystal is itself among the listed phases, one from the Materials Project, and the Materials Project or the COD lists a sample in its space group.", "Occupations of the d shells' natural orbitals, out of 1 for each spin, with U = 2.3 eV on Co: Co1, majority 1.00 × 4, 0.99 and minority 1.00, 0.99, 0.11, 0.09, 0.04; Co2, majority 1.00 × 4, 0.99 and minority 1.00, 0.99, 0.10 × 2, 0.04.", "The electrons with a U may settle in several states, and this is the lowest that a search found in this cell.", "The band gap is direct, at the zone-boundary point k = (0.5, 0.5, 0). The valence bands are as high at a point near k = (0.41, 0.49, −0.31), to within 0.01 eV. Here k is in the reciprocal axes of the conventional cell."]}, "run_times": {"relaxation_and_ground_state": ["The learned potential PET-OMat, first guess at the structure, which DFT may not use (52 atoms): 22 s on 4 vCPUs (AMD EPYC).", "r²SCAN+U+rVV10 single point, 65 runs: from 10 s (52 atoms, 24 k-points, light settings) to 4.2 min (52 atoms, 80 k-points, spin-polarised) on 16 vCPUs, summing to 54 min.", "r²SCAN+U+rVV10 search for the lowest filling of the orbitals, 3 runs (52 atoms, 6 k-points, spin-polarised, light settings): 2.5 to 9.4 min each on 16 vCPUs, summing to 16 min.", "r²SCAN+U+rVV10 relaxation, 2 runs (52 atoms, spin-polarised): 65 s (12 k-points, 11 steps) and 79 s (18 k-points, 9 steps) on 16 vCPUs (AMD EPYC).", "r²SCAN+U+rVV10 single point with band energies, 3 runs (52 atoms, 80 k-points, spin-polarised): from 2.1 min (bands at 50 k-points) to 3.0 min (bands at 97 k-points) on 16 vCPUs (AMD EPYC), summing to 7.4 min.", "Together these used 21 vCPU-hours."]}}